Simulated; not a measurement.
{"formula": "SrOsO3", "space_group": "Pnma", "property": "relaxed structure and formation energy", "method": {"name": "r²SCAN", "program": "our DFT code", "known_error": "On oxides and halides in our tests, it missed measured formation enthalpies by 0.07 eV per atom and volumes by 1% on average. Its competing phases and elements may have used any of our builds. Put on one zero, their energies agreed within 0.13 meV per atom in nine of ten, but about one magnetic run in fifty ended in another state."}, "notes": ["A learned potential took the relaxation's first steps, and DFT finished it. No distortion of lower symmetry was looked for, except any that an order of spins or orbitals brings, so the crystal may be unstable against one.", "The values with spin–orbit coupling rest on a further run, with no atom moved and the spins started along c. All the others leave it out. In our tests on six compounds, our DFT code and VASP differed by 0.01 eV per atom on average in the coupling's effect on the formation energy.", "The hull is built from a list of measured and predicted phases of these elements, in the same method. Most of those were relaxed by a learned potential and then loosely by DFT, which in a few left the potential's cell as it was.", "In our tests the cohesive energies of 22 transition metals missed by 0.4 eV per atom on average, and a compound carries its elements' errors in proportion.", "The states at the Fermi level are averaged over about 0.1 eV.", "A label such as O1 counts that element's sites, in the structure's order.", "The formation energy is relative to fcc Sr (ferromagnetic in r²SCAN, unlike the real metal; the moments lower that metal by about 8 meV per Sr atom), hcp Os and O₂ molecules.", "A real form can lie above another if it is made at high pressure or temperature. DFT can also misrank two forms, as r²SCAN puts rutile above anatase, and hcp Co above bcc.", "Without a U, r²SCAN can turn an insulating oxide or halide with moments into a metal.", "The magnetic orders were compared without spin–orbit coupling, which is strong on Os, and can change which is lowest.", "r²SCAN can give a metal moments that are too large, or that the real one lacks, and can choose the wrong order."], "caution": "Some of these results are doubtful; see the notes after them.", "structure": {"cell": {"a": 5.563, "b": 7.905, "c": 5.608}, "sites": [["Sr", "4c", 0.0263, 0.25, 0.4964], ["Os", "4a", 0, 0, 0], ["O", "4c", 0.4957, 0.25, 0.5606], ["O", "8d", 0.2176, 0.5312, 0.7179]], "relaxed_in": "r²SCAN", "before_relaxation": {"source": "a calculated one from the Materials Project", "space_group": "Pnma", "cell": {"a": 5.586, "b": 7.97, "c": 5.652}, "sites": [["Sr", "4c", 0.0244, 0.25, 0.4967], ["Os", "4a", 0, 0, 0], ["O", "4c", 0.4942, 0.25, 0.5695], ["O", "8d", 0.2161, 0.5345, 0.717]]}}, "values": {"formation_energy_eV_per_atom": -1.936, "energy_above_hull_meV_per_atom": 70, "cohesive_energy_eV_per_atom": 5.62, "band_gap_eV": 0.0, "states_at_fermi_level_per_eV_per_atom": 0.22, "unenhanced_sommerfeld_coefficient_mJ_per_K2_per_mol_of_atoms": 0.52, "density_g_per_cm3": 8.78, "volume_Å3_per_atom": 12.33, "magnetic_order": "ferromagnetic", "kind_of_order_is_decided_in_this_method": true, "net_moment_μB_per_formula_unit": 2.0, "formation_energy_with_spin_orbit_eV_per_atom": -1.948, "band_gap_with_spin_orbit_eV": 0.0, "states_at_fermi_level_with_spin_orbit_per_eV_per_atom": 0.3, "dimensions_of_bonding": 3, "is_polar": false, "nearest_neighbours_Å": {"Os–O": 2.01, "Sr–O": 2.49}, "neighbours": {"Sr": "9 O at 2.49 to 2.97 Å [1 more O at 3.13 Å]", "Os": "6 O at 2.01 Å [OsO₆ octahedron]", "O1": "2 Os at 2.01 Å (160° apart) and 3 Sr (1 at 2.49, 1 at 2.64 and 1 at 2.97 Å)", "O2": "2 Os at 2.01 Å (160° apart) and 3 Sr (1 at 2.51, 1 at 2.73 and 1 at 2.76 Å)"}, "shortest_distances_of_other_pairs_Å": {"Sr–Os": 3.29, "Sr–Sr": 3.92, "Os–Os": 3.95}, "lowest_mixture_of_other_formulas": [{"formula": "Sr2Os2O7", "space_group": "Imma", "share_of_atoms": 0.55, "formation_energy_eV_per_atom": -1.987, "structure_is_by_analogy": true}, {"formula": "Sr2OsO5", "space_group": "C2/m", "share_of_atoms": 0.4, "formation_energy_eV_per_atom": -2.281, "structure_is_from": "our own calculations"}, {"formula": "Os", "share_of_atoms": 0.05}], "energy_above_that_mixture_meV_per_atom": 70}, "measured": ["Measurements find no magnetic order (Shi et al., Journal of the American Chemical Society, 2013)."], "notes_on_the_results": {"notes": ["Through its 9 O, Sr shares faces with 2 Os, edges with 6 Sr and 6 Os, and corners with 6 Sr. Through its 6 O, Os shares faces with 2 Sr, edges with 6 Sr, and corners with 6 Os (Os–O–Os 160°).", "Another structure of this formula, one from Alexandria in space group C2/m, lies 68 meV per atom below the crystal. That structure has a formation energy of −2.003 eV per atom and 15.3 Å³ per atom, and is listed with 10 atoms in its primitive cell. On its own mesh of k-points, that structure's gap is 1.1 eV in r²SCAN (a full calculation may find another magnetic order, and a gap that differs by about 1 eV).", "The relaxed crystal is itself among the listed phases, one from the Materials Project, and the Materials Project or the COD lists a sample in its space group.", "Its electrons could fill whole bands, but these overlap the next by at least 0.70 eV.", "By the formula's charges, its Os has four 5d electrons, and in an octahedron spin–orbit coupling usually leaves such an ion with no moment (J = 0). So the real crystal may well have no moments on Os, and no order of them. In our tests K₂OsBr₆ and Ba₂YIrO₆ kept their moments even with the coupling, though both are really non-magnetic (Warzanowski et al., doi:10.1103/PhysRevB.108.125120, 2023; and Hammerath et al., arXiv:1707.06027, 2017)."]}, "run_times": {"relaxation_and_ground_state": ["Our DFT code, r²SCAN single point, 16 runs: from 12 s (20 atoms, 36 k-points, spin-polarised) to 5.7 min (40 atoms, 224 k-points, spin-polarised) on 4 vCPUs, summing to 25 min.", "Our DFT code, r²SCAN single point, 10 runs (spin-polarised): from 7 s (20 atoms, 120 k-points, light settings) to 28 s (40 atoms, 60 k-points, light settings) on 16 vCPUs (AMD EPYC), summing to 2.6 min.", "Our DFT code, r²SCAN relaxation (20 atoms, 150 k-points, spin-polarised, 5 steps): 4 s on one H100 GPU.", "Our DFT code, r²SCAN relaxation, 6 runs (spin-polarised): from 25 s (20 atoms, 150 k-points, 5 steps) to 97 s (40 atoms, 105 k-points, 6 steps) on 16 vCPUs, summing to 5.2 min.", "Our DFT code, r²SCAN single point (20 atoms, 120 k-points, spin-polarised, light settings): 2.2 min on 4 vCPUs (AMD EPYC 9R45).", "Our DFT code, r²SCAN single point with band energies (20 atoms, 448 k-points, bands at 176 k-points, spin-polarised): 4 s on one H100 GPU.", "Our DFT code, r²SCAN single point with band energies, 2 runs (20 atoms, 448 k-points, spin-polarised): 25 s (bands at 58 k-points) and 58 s (bands at 19 k-points) on 16 vCPUs.", "Our DFT code, r²SCAN single point with band energies (20 atoms, 448 k-points, bands at 13 k-points, spin-polarised): 85 s on 4 vCPUs (Intel Xeon 6975P-C).", "Our DFT code, r²SCAN single point with density of states (20 atoms, 90 k-points, 720-point k-mesh for the density of states, spin-polarised): 4 s on one H100 GPU.", "Our DFT code, r²SCAN+SOC single point with density of states (20 atoms, 90 k-points, 720-point k-mesh for the density of states): 4.1 min on 16 vCPUs (AMD EPYC).", "Together these used 5.5 vCPU-hours and 12 s of an H100."]}}